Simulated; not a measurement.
{"formula": "CaBiNiO5", "space_group": "P2_1/c", "property": "relaxed structure and formation energy", "method": {"name": "r²SCAN+U (U = 2.4 eV on Ni)", "program": "dft", "known_error": "On oxides and halides with a U in our tests, it missed measured formation enthalpies by 0.03 eV per atom and volumes by 1% on average. Its competing phases and elements may have used any of our builds. Put on one zero, their energies agreed within 0.13 meV per atom in nine of ten, but about one magnetic run in fifty ended in another state."}, "notes": ["A learned potential took the relaxation's first steps, and DFT finished it. No distortion of lower symmetry was looked for, except any that an order of spins or orbitals brings, so the crystal may be unstable against one.", "The values with spin–orbit coupling rest on a further run, with no atom moved and the spins started along c. All the others leave it out. In our tests on four compounds of Pb, formation energies lay 0.12 eV per atom below measured enthalpies on average without the coupling, and 0.03 below with it.", "The hull is built from a list of measured and predicted phases of these elements, in the same method. Most of those were relaxed by a learned potential and then loosely by DFT, which in a few left the potential's cell as it was.", "The energies of the metals with a U, and of O₂, F₂ and Cl₂, each have a shift that is fitted to measured formation enthalpies.", "A label such as O1 counts that element's sites, in the structure's order.", "The formation energy is relative to fcc Ca, rhombohedral Bi, Ni's fitted energy and O₂'s fitted energy.", "In our tests on oxides, the gap in r²SCAN with a U missed measured ones by 0.5 eV on average, and was about as often too wide as too narrow.", "r²SCAN+U can choose the wrong magnetic order, or give one to a crystal that really has none."], "caution": "Some of these results are doubtful; see the notes after them.", "structure": {"cell": {"a": 5.838, "b": 10.392, "c": 8.296, "beta": 106.45}, "sites": [["Ca", "4e", 0.0258, 0.1005, 0.1802], ["Bi", "4e", 0.4948, 0.1012, 0.8452], ["Ni", "4e", 0.4038, 0.6161, 0.0673], ["O", "4e", 0.2286, 0.7228, 0.5236], ["O", "4e", 0.2424, 0.5243, 0.1885], ["O", "4e", 0.2821, 0.0448, 0.0116], ["O", "4e", 0.3494, 0.5466, 0.851], ["O", "4e", 0.3351, 0.2192, 0.3185]], "relaxed_in": "r²SCAN+U (U = 2.4 eV on Ni)", "before_relaxation": {"source": "a calculated one from the Materials Project", "space_group": "P2_1/c", "cell": {"a": 5.847, "b": 10.633, "c": 8.322, "beta": 107.2}, "sites": [["Ca", "4e", 0.0411, 0.0936, 0.1934], ["Bi", "4e", 0.493, 0.1002, 0.8434], ["Ni", "4e", 0.3559, 0.6315, 0.0451], ["O", "4e", 0.2052, 0.7141, 0.5169], ["O", "4e", 0.2407, 0.5247, 0.1774], ["O", "4e", 0.2785, 0.043, 0.0085], ["O", "4e", 0.3141, 0.5669, 0.8345], ["O", "4e", 0.3551, 0.2161, 0.3346]]}}, "values": {"formation_energy_eV_per_atom": -1.5, "energy_above_hull_meV_per_atom": 156, "band_gap_eV": 1.23, "gap_is_direct": true, "least_direct_gap_eV": 1.23, "density_g_per_cm3": 5.34, "volume_Å3_per_atom": 15.08, "magnetic_order": "antiferromagnetic", "kind_of_order_is_decided_in_this_method": true, "net_moment_μB_per_formula_unit": 0.0, "formation_energy_with_spin_orbit_eV_per_atom": -1.443, "band_gap_with_spin_orbit_eV": 1.24, "dimensions_of_bonding": 3, "is_polar": false, "nearest_neighbours_Å": {"Ni–O": 1.83, "Bi–O": 2.07, "Ca–O": 2.22}, "neighbours": {"Ca": "6 O at 2.22 to 2.53 Å", "Bi": "6 O at 2.07 to 2.18 Å", "Ni": "5 O (4 at 1.83 to 1.94 and 1 at 2.20 Å) [distorted NiO₅ trigonal bipyramid]", "O1, O2 and O5": "1 Ni at 1.83 to 1.94 Å, 1 Bi at 2.07 to 2.12 Å and 1 Ca at 2.22 to 2.29 Å", "O3": "2 Bi at 2.13 and 2.18 Å and 2 Ca at 2.39 and 2.53 Å", "O4": "2 Ni at 1.88 and 2.20 Å, 1 Bi at 2.15 Å and 1 Ca at 2.53 Å"}, "shortest_distances_of_other_pairs_Å": {"Ni–Ni": 3.01, "Bi–Ni": 3.04, "Bi–Bi": 3.31, "Ca–Ni": 3.4, "Ca–Bi": 3.53, "Ca–Ca": 3.59}, "lowest_mixture_of_other_formulas": [{"formula": "Ca2Bi2O7", "space_group": "Imma", "share_of_atoms": 0.688, "formation_energy_eV_per_atom": -1.955, "structure_is_by_analogy": true}, {"formula": "Ni7O8", "space_group": "Fm-3m", "share_of_atoms": 0.268, "formation_energy_eV_per_atom": -1.166, "structure_is_from": "our own calculations"}, {"formula": "O2", "share_of_atoms": 0.045}], "energy_above_that_mixture_meV_per_atom": 156}, "notes_on_the_results": {"notes": ["Through its 6 O, Ca shares edges with 1 Ca, 3 Bi and 1 Ni, and corners with 2 Bi and 3 Ni. Through its 6 O, Bi shares edges with 3 Ca, 1 Bi and 2 Ni, and corners with 2 Ca and 1 Ni. Through its 5 O, Ni shares edges with 1 Ca, 2 Bi and 1 Ni, and corners with 3 Ca and 1 Bi.", "No other structure of this formula was found to lie lower.", "Occupations of the d shells' natural orbitals, out of 1 for each spin, with U = 2.4 eV on Ni: Ni, majority 1.00 × 2, 0.99 × 3 and minority 0.99, 0.98, 0.39, 0.34, 0.31.", "The electrons with a U may settle in several states, and this is the lowest that a search found in this cell.", "The band gap is direct, at the zone-boundary point k = (0, 0, 0.5). Here k is in the reciprocal axes of the conventional cell."]}, "run_times": {"relaxation_and_ground_state": ["The learned potential PET-OMat, first guess at the structure, which DFT may not use (32 atoms): 16 s on 4 vCPUs (AMD EPYC).", "r²SCAN+U single point, 23 runs: from 6 s (32 atoms, 12 k-points, spin-polarised, light settings) to 56 s (32 atoms, 90 k-points, spin-polarised) on 16 vCPUs, summing to 8.7 min.", "r²SCAN+U single point (32 atoms, 20 k-points, light settings): 19 s on 4 vCPUs (AMD EPYC).", "r²SCAN+U search for the lowest filling of the orbitals, 2 runs (32 atoms, 6 k-points, spin-polarised, light settings): 42 s to 1.7 min each on 4 vCPUs (AMD EPYC).", "r²SCAN+U relaxation, 3 runs (32 atoms): from 24 s (20 k-points, 8 steps) to 31 s (20 k-points, spin-polarised, 8 steps) on 16 vCPUs (AMD EPYC), summing to 79 s.", "r²SCAN+U single point with band energies, 3 runs (32 atoms, spin-polarised): from 20 s (12 k-points, bands at 16 k-points) to 1.7 min (90 k-points, bands at 92 k-points) on 16 vCPUs, summing to 3.0 min.", "r²SCAN+U+SOC single point with band energies (32 atoms, 12 k-points, bands at 16 k-points): 49 s on 16 vCPUs (AMD EPYC).", "Together these used 3.9 vCPU-hours."]}}